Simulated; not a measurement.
{"formula": "Sc6Ru7Ga16", "space_group": "Fm-3m", "property": "optical response and colour of a metal", "method": {"name": "r²SCAN", "program": "dft", "known_error": "In our tests on 21 metals, its reflectance near 633 nm missed the measured one by 4 percentage points in the median, but by 19 to 28 in copper, TiN and AuAl₂, and in an earlier test by 38 in VN."}, "notes": ["The spectrum is that of independent particles, without local fields or spin–orbit coupling. The free electrons' damping isn't calculated, but taken as 0.1 eV. The transitions between bands are smeared by 0.1 eV, and their lifetimes, which would smooth peaks and dips, are left out.", "A reflectance is a flat surface's at normal incidence, and the colour is that of its mirror reflection in daylight. They and ε are means over polarisations. The film is free-standing and has that mean ε, and the sunlight is AM1.5G. The sphere is far smaller than the wavelength, and a value for a range is a mean over photon energy.", "The lowest plasmon is taken as the first energy at which ε₁ rises through zero with an ε₂ under 2, or under 5 if that zero is sharp. The strongest peak of energy loss can lie far higher. Over 8 eV ε₁ often grazes zero, so the plasmon can be many eV wide, and another zero could have counted. Its energy hasn't been tested against measurement."], "values": {"unscreened_plasma_energy_of_free_electrons_eV": 2.62, "lowest_plasmon_eV": 16.87, "interband_onset_eV": null, "reflectance_percent": {"450 nm": 38, "550 nm": 54, "633 nm": 53, "650 nm": 53}, "permittivity_at_633_nm": {"ε1": -1.0, "ε2": 18}, "interband_ε2": {"0.5 eV": 61, "0.75 eV": 59, "1 eV": 47, "1.25 eV": 31, "1.5 eV": 23, "2 eV": 18, "3 eV": 9.3, "5 eV": 9.8}, "plasmonic_quality_−ε1/ε2_at_633_nm": 0.06, "colour_CIELAB": {"L*": 77, "a*": -2, "b*": 14, "C*": 14}, "sunlight_absorbed_by_an_opaque_piece_percent": 44, "daylight_through_a_10_nm_film_percent": 31, "absorption_of_a_small_sphere_in_water_um2_per_um3": {"400 to 700 nm": 20, "700 to 1350 nm": 5.5}, "mean_interband_ε2_from_800_to_2500_nm": 44}, "structure": {"cell": {"a": 12.328}, "sites": [["Sc", "24e", 0.2741, 0, 0], ["Ru", "4a", 0, 0, 0], ["Ru", "24d", 0, 0.25, 0.25], ["Ga", "32f", 0.125, 0.125, 0.125], ["Ga", "32f", 0.3455, 0.3455, 0.3455]], "relaxed_in": "r²SCAN", "starting_structure": "a calculated one from the Materials Project"}, "ground_state": {"method": "r²SCAN", "program": "dft", "energy_above_hull_meV_per_atom": 46, "magnetic_order": "none"}, "notes_on_the_results": {"notes": ["The mean ε₁ first rises through zero at 0.44 eV, but with an ε₂ of 68 that is too damped to count as a plasmon. The lowest zero that is sharp, or has little loss, is the plasmon at 16.87 eV.", "Up to 8 eV, the mean ε₂ of the transitions between bands has a local peak of 12 at 4.1 eV. It is already over 1 at 0.3 eV, the lowest energy that is looked at, so no onset is given. A clear window, in which it stays under 1 just above the plasmon, is looked for only where the plasmon lies under 5 eV.", "The absorption of a small sphere of it in water has no strong, clear peak between 0.5 and 5 eV, but rises to 44 μm² per μm³ by 5 eV. The sphere's plasmon needs ε₁ near −3.5 and a small ε₂."]}, "run_times": {"this_property": ["r²SCAN single point with independent-particle optics (29 atoms, 5×5×5 k-mesh, 205 empty bands): 19 min on 16 vCPUs (AMD EPYC)."]}}